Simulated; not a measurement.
{"formula": "WMo3Te4Se4", "space_group": "P3m1", "property": "effective masses", "method": {"name": "r²SCAN+rVV10 without spin–orbit coupling or phonons, as the bare bands' conductivity masses, averaged over each edge's carriers at 300 K", "program": "The DFT code and BoltzTraP2 26.3.1", "known_error": "In our tests against HSE06 with spin–orbit coupling, r²SCAN's mean masses were 8% off for the electrons of 12 semiconductors and 13% off for the holes of nine, which were mostly too light."}, "notes": ["A carrier's mass is the harmonic mean over directions.", "The distance to the next band is the least at one k-point, among the states within 0.1 eV of the edge.", "Spin–orbit coupling on its heavy atoms can change the masses markedly.", "Values are capped at 50 mₑ. A heavier mass is only rough, and the interpolation's noise can make it far too light.", "The remaining notes are on the crystal's structure and ground state.", "Without spin–orbit coupling, a narrow gap in r²SCAN+rVV10 of a compound of Sb, Te, Hg or Tl can be too wide as well as too narrow."], "values": {"electron_mass_mₑ": 0.71, "electron_masses_by_direction_mₑ": {"in the ab plane": 0.47, "along c": "over 50"}, "electron_density_of_states_mass_mₑ": 1.3, "effective_density_of_conduction_states_at_300_K_per_cm3": 3.6e+19, "conduction_bottom_at": "K", "distance_to_the_next_conduction_band_eV": 0.24, "hole_mass_mₑ": 1.4, "hole_masses_by_direction_mₑ": {"in the ab plane": 0.93, "along c": "over 50"}, "hole_density_of_states_mass_mₑ": 2.2, "effective_density_of_valence_states_at_300_K_per_cm3": 7.9e+19, "valence_top_at": "K", "distance_to_the_next_valence_band_eV": 0.11}, "structure": {"cell": {"a": 3.415, "c": 27.369}, "sites": [["W", "1a", 0, 0, 0], ["Mo", "1a", 0, 0, 0.4856], ["Mo", "1b", "1/3", "2/3", 0.2362], ["Mo", "1b", "1/3", "2/3", 0.7497], ["Te", "1a", 0, 0, 0.6823], ["Te", "1a", 0, 0, 0.817], ["Te", "1b", "1/3", "2/3", 0.4182], ["Te", "1b", "1/3", "2/3", 0.5529], ["Se", "1a", 0, 0, 0.1769], ["Se", "1a", 0, 0, 0.2955], ["Se", "1b", "1/3", "2/3", 0.0594], ["Se", "1b", "1/3", "2/3", 0.9406]], "relaxed_in": "r²SCAN+rVV10", "starting_structure": "a calculated one from the Alexandria database"}, "ground_state": {"method": "r²SCAN+rVV10", "program": "dft", "energy_above_hull_meV_per_atom": 33, "magnetic_order": "none"}, "notes_on_the_results": {"notes": ["Electrons, whose edge lies at K: 0.47 mₑ in the ab plane and over 100000 along c, with a harmonic mean of 0.71. Their density-of-states mass, with all bands and valleys, is 1.26 mₑ. At the edge's own wavevector, the next band lies 0.24 eV higher. Among the states within 0.1 eV of the edge, that vertical distance is no smaller.", "Holes, whose edge lies at K: 0.93 mₑ in the ab plane and 700 along c, with a harmonic mean of 1.39. Their density-of-states mass, with all bands and valleys, is 2.16 mₑ. At the edge's own wavevector, the next band lies 0.11 eV lower. Among the states within 0.1 eV of the edge, that vertical distance is no smaller."]}, "run_times": {"this_property": ["r²SCAN+rVV10 single point with band energies, 5 runs (12 atoms, 144 k-points): from 14 s (bands at 27 k-points) to 56 s (bands at 320 k-points) on 16 vCPUs (AMD EPYC), summing to 2.9 min.", "r²SCAN+rVV10 single point with band energies (12 atoms, 144 k-points, bands at 1 k-point): 23 s on 4 vCPUs (AMD EPYC).", "BoltzTraP2, band interpolation and Boltzmann transport (12 atoms, 5 bands, 196 irreducible k-points): 3 s on 4 vCPUs (Intel Xeon).", "Together these used 47 vCPU-minutes."]}}